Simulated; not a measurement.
{"film": "amorphous In₂O₃", "defect": "one N in place of an O", "series": "N atoms in place of O in amorphous In₂O₃, from site to site", "method": "Plane-wave PAW DFT in our DFT code, at the one k-point (¼, ¼, ¼) and at the film's own fixed lattice. r²SCAN found the structures, with the middle of a smooth cutoff at 330 eV in the searches and then at 540 eV. HSE06, DD-PBE0 and HISS are single points at those structures, at 510 eV. DD-PBE0 has 1/ε∞ = 0.243 of exact exchange, by the film's calculated ε∞, and HISS is a double range-separated hybrid. An even number of electrons was relaxed without spin, and then tested for a lower magnetic state in r²SCAN, but not in the hybrids. \"HSE06, relaxed\" is no single point, but has each structure converged again in HSE06. At each charge DFT relaxed starting structures about the site. Where a first round of those gave a form of the wanted sort, with an even number of electrons, a learned potential proposed more. The lowest form of that sort was taken, which needn't be the lowest in the cell. Where hops were searched, it then settled, step by step, into any lower minimum that it reaches with its charge kept, either over less than 0.2 eV or, if that minimum is no hop away, by a way no higher than its lowest hop. The film wasn't annealed about it. At −1 it's the ion N³⁻ at the chosen O's site, or within 2.5 Å of it. At 0 that N has one hole, and at +1 it's bonded to a neighbouring O, wherever the two then lie. A lone N with two holes, or one that is bonded to several O, wasn't searched. A single hole counts as trapped if two atoms have at least 0.45 of its spin in r²SCAN, by Hirshfeld's moments. r²SCAN tends to spread a hole, and to distort the film too little about it. It may find none where a hybrid would, and the hybrids' single points may bind one too weakly. That, or a missed form, would make the correlation energy U too low. A formation energy has the Fermi level at the same method's conduction edge, counts N from ½N₂ and O from ½O₂ at rest, and has Kumagai and Oba's correction for a charge's images. A level (q/q′) is the Fermi level at which those charges' lowest forms tie. Unless they say otherwise, levels are counted from the same method's conduction edge in the perfect cell, with its atoms at rest, so a positive one is in the band. The valence edge is that cell's highest filled level, and a level under it means that the holes would rather be in the band. Two charges' forms may lie at different places, and what is calculated from both then includes the energy of that move. The edges are from a 2×2×2 mesh through Γ. Electrons that spread over more than a quarter of the atoms are the band's, and give no value. Atoms' charges and spins, lengths and harmonic wavenumbers are r²SCAN's, the last with all but the defect's own atoms held. A free energy adds the ideal gases, those atoms' modes and an O₂'s spin states, less the chosen O's three modes for each O of the film that those atoms include or replace, and no other change in the film's vibrations or edges. To see whether the glass itself had relaxed, each of r²SCAN's forms was undone and relaxed, which can miss a gain. A form one hop away wasn't, and may include one. It's the end of a hop that was recorded, and others may end lower. In, Ga and Zn count as bonded to O, F or N within 2.65, 2.35 and 2.5 Å, and to Cl within 0.35 more. Two anions are bonded within 2.1 Å, or 2.3 with Cl. A metal's count of O leaves out an added O₂. Its bond to O is broken or made if it passes that length by 0.15 Å on both sides. Coordinates are in Å from the middle of the defect's anions, or from the O that has most of a lone hole, as are a form's distances to the chosen site and to other forms. The film's change leaves out any atom that is added or taken out, with its bonds.", "film's_making": "The film is modelled by 7 cubic, periodic and stoichiometric cells of 180 atoms, with no surface and no hydrogen of their own. A learned potential cooled each from a melt, at 30 K/ps from 1,900 to 700 K, at no pressure. Most compositions were cooled more slowly, but those like this one then tend to crystallise. 5 more of this film's cells were dropped for beginning to crystallise. r²SCAN relaxed the cells to zero pressure, though a cube keeps a shear stress of about 1 GPa, and aged them: it put a vacancy (neutral, and +2) or a proton at each O, or a hydride beside each metal atom, relaxed, undid that and relaxed again, and kept any form that was over 0.04 eV lower with no O–O or metal–metal bond. A wider search can still find lower ones. A sputtered or ALD film isn't made so, and its structure may differ.", "known_errors": "At 30 sites of ten such defects in three compositions, r²SCAN's search was repeated with up to twice the starts and other random shakes. Of their 55 forms, 51 kept their energy within 0.05 eV. The other four differed by 0.3 to 0.5 eV (20 to 35% of r²SCAN's mean gap), two each way, so a search can miss a lower form. In cells four times as large, relaxed again in r²SCAN at the lower cutoff and with no new search, 55 formation energies moved by 0.13 eV, and 39 levels by 0.12 (root mean squares; both about 9% of that gap). Those of charged added O, of two holes and of two trapped electrons moved by up to 0.5. At the same structures, 16 r²SCAN levels differed in VASP by 0.04 eV, and 47 formation energies by 0.08 (root mean squares; 3 and 6% of that gap). From each method's conduction edge, 27 two-electron levels of added O, and of N, F or Cl in an O's place, lay on average 0.60 eV higher in r²SCAN than in the RPA with G₀W₀'s edge, and 0.42 higher in HSE06 (20 and 14% of G₀W₀'s gap). DD-PBE0's and HISS's differed from the RPA's by 2 and 4% of it (root mean squares).", "lab_check": "No energy or level of this defect in an amorphous film was compared with a measurement, so those and their trends with composition are unchecked. In crystals, the enthalpies of making Zn₃N₂, GaN and InN from their metals' oxides and N₂, with O₂ given off, were compared with measured ones, at 298 K and with r²SCAN's harmonic modes. HSE06's were 8% too low (0.39 eV for each N; a root mean square), which misses our bar of 0.2 eV, DD-PBE0's 8%, r²SCAN's 6% and HISS's 3%. HSE06's changes between metals were off by 22% of the measured changes, within our bar of 50%. In crystalline ZnO, the (0/−1) level's depth under the conduction edge was compared with a measured optical threshold. HSE06's was 45% too shallow (0.95 eV), which misses our bar of 0.3 eV, r²SCAN's 72%, DD-PBE0's 30% and HISS's 27%, though a threshold can overstate a level's depth. There HSE06 puts most of the neutral form's hole on N, as is observed. The level's change between oxides is unchecked. HSE06's gap of amorphous InGaZnO₄ is 21% under measured ones, and DD-PBE0's and HISS's are 8 to 9% over.", "cell": {"atoms": "In72 O108", "side_Å": 13.59, "film's_density_g/cm³": 6.77}, "site": "cell 7, site 91 (In4), an O that was chosen at random, apart from its cell's others", "that_O_in_the_perfect_film": {"its_metals_(and_how_many_O_each_has)": "In at 2.12 Å (6 O), In at 2.12 Å (6 O), In at 2.18 Å (6 O), In at 2.25 Å (5 O)", "Bader_charge_e": -1.29, "electron's_potential_energy_over_the_mean_at_O_eV": -0.42, "atoms_within_3.5_Å_of_it_xyz": "O 0.00 0.00 0.00; In 0.93 -0.37 1.86; In 0.65 1.27 -1.57; In -0.05 -1.99 -0.88; In -2.15 0.12 0.67; O -1.07 0.60 2.47; O -2.24 -1.32 -0.94; O 0.67 -2.45 1.10; O -0.08 -0.78 -2.73; O -1.44 1.76 -2.04; O 0.80 3.05 -0.50; O 1.35 1.72 2.46; O -2.38 -1.53 1.95; O 2.76 0.94 -1.89; O 2.12 -2.43 -1.34"}, "cell's_gap_eV": {"r²SCAN": 1.05, "HSE06": 2.04, "DD-PBE0": 2.67, "HISS": 3.0, "HSE06, relaxed": 2.14}, "calculated_static_permittivity_in_the_correction": 15.9, "charges": [{"charge": "+1", "starting_structures": "33", "it_is": "N bonded to an O", "bonds": ["O–N at 1.497 Å"], "its_anions": [{"atom": "O", "its_metals_(and_how_many_O_each_has)": "In at 2.09 Å (5 O)", "Bader_charge_e": -0.83}, {"atom": "N", "its_metals_(and_how_many_O_each_has)": "In at 2.07 Å (4 O), In at 2.17 Å (5 O), In at 2.31 Å (4 O)", "Bader_charge_e": -0.86}], "from_the_chosen_site_Å": 1.08, "film's_change": {"furthest_move": "O by 1.36 Å", "move_over_0.5_Å": "5 O and 2 In", "bonds_broken": "3 In–O", "bonds_made": "3 In–O"}, "atoms_within_3.5_Å_xyz": "O -0.47 0.41 0.41; N 0.47 -0.41 -0.41; In 1.80 -1.04 1.05; In -2.35 -0.48 0.17; In 1.09 0.72 -2.15; O 1.86 1.16 1.80; In 0.18 -2.49 -1.39; O -1.65 -2.04 1.41; O -1.92 -1.82 -1.53; O 1.37 2.59 -1.27; In 0.07 1.80 2.64; O -0.95 1.25 -2.84; O 1.45 -3.09 0.28; O 0.42 -1.28 -3.22", "its_own_atoms'_wavenumbers_cm⁻¹": [786, 637, 531, 435, 247, 207], "highest_filled_Kohn–Sham_level,_where_it's_over_the_valence_edge_and_lies_at_the_defect,_from_the_conduction_edge_eV": {"r²SCAN": -0.47, "HSE06": -1.34, "DD-PBE0": -1.96, "HISS": -2.16, "HSE06, relaxed": -1.27}, "formation_energy_eV": {"r²SCAN": 5.35, "HSE06": 5.35, "DD-PBE0": 5.64, "HISS": 6.04, "HSE06, relaxed": 5.35}, "of_which_the_images'_correction_in_r²SCAN_eV": 0.05, "to_add_for_a_free_energy_eV": {"against": "1 bar of N₂ and 0.2 bar of O₂"}}, {"charge": "0", "starting_structures": "7, of which 1 shared their charge with a band, or had no bond to hold it", "its_anions": [{"atom": "N", "its_metals_(and_how_many_O_each_has)": "In at 2.13 Å (5 O), In at 2.13 Å (5 O), In at 2.22 Å (4 O), In at 2.34 Å (5 O)", "Bader_charge_e": -1.19, "spin": 0.66}], "atoms_with_at_least_0.1_of_the_hole's_spin": [{"atom": "N", "its_metals_(and_how_many_O_each_has)": "In at 2.13 Å (5 O), In at 2.13 Å (5 O), In at 2.22 Å (4 O), In at 2.34 Å (5 O)", "Bader_charge_e": -1.19, "spin": 0.66, "is_the_defect's_own_atom": true}], "from_the_chosen_site_Å": 0.12, "film's_change": {"furthest_move": "O by 0.07 Å"}, "atoms_within_3.5_Å_xyz": "N 0.00 0.00 0.00; In 0.69 1.18 -1.63; In 0.99 -0.50 1.82; In -2.13 0.02 0.62; In -0.05 -2.14 -0.94; O -1.08 0.52 2.46; O -2.20 -1.47 -0.99; O 0.69 -2.58 1.01; O -0.06 -0.91 -2.76; O -1.42 1.67 -2.12; O 0.84 2.98 -0.56; O 1.38 1.61 2.42; O -2.37 -1.63 1.90", "formation_energy_eV": {"r²SCAN": 5.04, "HSE06": 5.1, "DD-PBE0": 5.11, "HISS": 5.24, "HSE06, relaxed": 5.09}}, {"charge": "−1", "starting_structures": "25", "it_is": "a nitride ion", "its_anions": [{"atom": "N", "its_metals_(and_how_many_O_each_has)": "In at 2.07 Å (4 O), In at 2.11 Å (5 O), In at 2.11 Å (5 O), In at 2.19 Å (4 O)", "Bader_charge_e": -1.51}], "from_the_chosen_site_Å": 0.1, "film's_change": {"furthest_move": "O by 0.69 Å", "move_over_0.5_Å": "1 O", "bonds_broken": "1 In–O", "bonds_made": "1 In–O"}, "atoms_within_3.5_Å_xyz": "N 0.00 0.00 0.00; In 0.68 1.40 -1.37; In 0.93 -0.30 1.87; In -0.06 -1.95 -0.82; In -2.08 0.20 0.67; O -2.35 -1.29 -0.91; O 0.74 -2.48 1.19; O -1.12 0.71 2.57; O -1.45 1.79 -1.98; O -0.41 -1.22 -3.00; O 0.84 3.21 -0.40; O 1.34 1.80 2.55; O -2.36 -1.45 1.99; O 2.13 -2.41 -1.30; O 2.81 1.03 -1.79", "its_own_atoms'_wavenumbers_cm⁻¹": [671, 568, 492], "highest_filled_Kohn–Sham_level,_where_it's_over_the_valence_edge_and_lies_at_the_defect,_from_the_conduction_edge_eV": {"HSE06": -1.77, "DD-PBE0": -2.39, "HISS": -2.58, "HSE06, relaxed": -1.88}, "formation_energy_eV": {"r²SCAN": 4.32, "HSE06": 4.07, "DD-PBE0": 3.8, "HISS": 3.87, "HSE06, relaxed": 4.0}, "of_which_the_images'_correction_in_r²SCAN_eV": 0.09, "to_add_for_a_free_energy_eV": {"against": "1 bar of N₂ and 0.2 bar of O₂", "100 °C": -0.05}}], "between_the_charges'_forms_in_r²SCAN_Å": {"+1 and 0": 1.0, "+1 and −1": 1.2, "0 and −1": 0.2}, "levels_from_the_conduction_edge_eV": {"(+1/−1)": {"r²SCAN": -0.51, "HSE06": -0.64, "DD-PBE0": -0.92, "HISS": -1.08, "HSE06, relaxed": -0.67}, "(+1/0)": {"r²SCAN": -0.31, "HSE06": -0.25, "DD-PBE0": -0.53, "HISS": -0.8, "HSE06, relaxed": -0.25}, "(0/−1)": {"r²SCAN": -0.72, "HSE06": -1.03, "DD-PBE0": -1.31, "HISS": -1.37, "HSE06, relaxed": -1.09}}, "those_levels_over_the_valence_edge_eV": {"(+1/−1)": {"r²SCAN": 0.54, "HSE06": 1.4, "DD-PBE0": 1.75, "HISS": 1.92, "HSE06, relaxed": 1.47}, "(+1/0)": {"r²SCAN": 0.75, "HSE06": 1.79, "DD-PBE0": 2.13, "HISS": 2.2, "HSE06, relaxed": 1.89}, "(0/−1)": {"r²SCAN": 0.33, "HSE06": 1.01, "DD-PBE0": 1.36, "HISS": 1.64, "HSE06, relaxed": 1.05}}, "correlation_energy_U,_the_second_electron's_level_less_the_first's_eV": {"r²SCAN": -0.42, "HSE06": -0.78, "DD-PBE0": -0.77, "HISS": -0.57, "HSE06, relaxed": -0.84}, "stablest_of_these_charges_at_the_conduction_edge,_before_any_hop": {"r²SCAN": "−1", "HSE06": "−1", "DD-PBE0": "−1", "HISS": "−1", "HSE06, relaxed": "−1"}, "those_methods_agree_on_it": true, "formation_energy_of_this_site's_bare_vacancy,_before_any_settling_elsewhere,_by_charge_eV": {"+2": {"r²SCAN": 2.83, "HSE06": 2.95, "DD-PBE0": 3.52, "HISS": 4.12, "HSE06, relaxed": 3.02}, "0": {"r²SCAN": 3.76, "HSE06": 3.66, "DD-PBE0": 3.67, "HISS": 4.3, "HSE06, relaxed": 3.63}}, "energy_of_filling_it_from_½N₂,_with_electrons_at_the_conduction_edge_eV": {"from charge 0 to −1": {"r²SCAN": 0.55, "HSE06": 0.4, "DD-PBE0": 0.13, "HISS": -0.43, "HSE06, relaxed": 0.37}, "from charge +2 to −1": {"r²SCAN": 1.49, "HSE06": 1.11, "DD-PBE0": 0.28, "HISS": -0.25, "HSE06, relaxed": 0.98}}, "note_on_the_runs": "A run of rough relaxations has up to four, with the time of all and the steps of the longest.", "run_times": ["rough r²SCAN relaxations of a search, in our DFT code, 32 runs (180 atoms): 95 to 3,422 s each on 4 vCPUs (AMD EPYC, Intel Xeon).", "relaxations with a learned potential, and not DFT, 2 runs (180 atoms): 7 to 10 s each on one shared H100.", "r²SCAN relaxation and single point, in our DFT code, 3 runs (180 atoms): 250 to 331 s each on 8 vCPUs (AMD EPYC).", "single points in HSE06, DD-PBE0, HISS, with the search for lower states, in our DFT code, 3 runs (180 atoms): 42 to 134 s each on one H100.", "HSE06 relaxation and single point, in our DFT code, 4 runs (180 atoms): 21 to 69 s each on one H100.", "r²SCAN force constants by finite differences, in our DFT code, 3 runs (180 atoms): 331 to 578 s each on 8 vCPUs (AMD EPYC).", "the molecule N₂ in each method, with its modes, in our DFT code (2 atoms): 178 s on 8 vCPUs (Intel Xeon).", "the molecule O₂ in each method, in our DFT code (2 atoms): 53 s on one H200.", "rough r²SCAN relaxations of a search, in our DFT code (180 atoms): 52 s on 8 vCPUs (AMD EPYC).", "r²SCAN relaxation and single point, in our DFT code (180 atoms): 17 s on one H200.", "single points in HSE06, DD-PBE0, HISS, with the search for lower states, in our DFT code (180 atoms): 46 s on one H200.", "single points in r²SCAN, HSE06, DD-PBE0, HISS, with the search for lower states, in our DFT code (180 atoms): 144 s on one H200.", "single points in HSE06, with the search for lower states, in our DFT code (180 atoms): 45 s on one H200."]}